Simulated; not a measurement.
{"formula": "Na3Fe3(PO4)4", "space_group": "C2/c", "property": "magnetic ground state among collinear orders", "method": {"name": "r²SCAN+U (U = 2.5 eV on Fe)", "program": "dft", "known_error": "On oxides and halides with a U in our tests, it told rightly whether a magnet has a net moment or is an antiferromagnet in 158 of 184, missed measured ordered moments by 0.3 μB on average, and gave an order to 10 of 11 that really have none. Its competing phases and elements may have used any of our builds. Put on one zero, their energies agreed within 0.13 meV per atom in nine of ten, but about one magnetic run in fifty ended in another state."}, "notes": ["The moments are spins alone, and a site's is that within a sphere whose radius is about 0.4 of its atom's shortest bond.", "A label such as Fe1 counts that element's sites, in the structure's order.", "In our tests on oxides, the gap in r²SCAN with a U missed measured ones by 0.5 eV on average, and was about as often too wide as too narrow."], "caution": "Some of these results are doubtful; see the notes after them.", "values": {"magnetic_order": "antiferromagnetic", "kind_of_order_is_decided_in_this_method": true, "net_moment_μB_per_formula_unit": 0.0, "site_moments_μB": {"Fe1": [4.02, -4.02], "Fe2": [3.99, -3.99], "O2": [0.09, -0.09], "O3": [0.09, -0.09], "O4": [0.08, -0.08], "O5": [0.06, -0.06], "O6": [0.06, -0.06], "O8": [0.11, -0.11, 0.0]}, "list_of_orders": [{"order": "the ground state's order (spins opposed in all of the Fe1–Fe2 pairs at 3.56 Å, half at 3.66 Å and half of the Fe2–Fe2 pairs at 6.10 Å)", "energy_meV_per_magnetic_atom": -30}, {"order": "spins opposed in all of the Fe1–Fe2 pairs at 3.56 Å, half at 3.66 Å and all of the Fe2–Fe2 pairs at 6.10 Å", "energy_meV_per_magnetic_atom": -30}, {"order": "spins opposed in all of the Fe1–Fe2 pairs at 3.56 Å, half at 3.66 Å and none of the Fe2–Fe2 pairs at 6.10 Å", "energy_meV_per_magnetic_atom": -30}, {"order": "parallel spins", "energy_meV_per_magnetic_atom": 0}]}, "structure": {"cell": {"a": 19.561, "b": 6.408, "c": 10.613, "beta": 91.73}, "sites": [["Na", "4e", 0, 0.6276, 0.25], ["Na", "8f", 0.0829, 0.1375, 0.471], ["Fe", "4c", 0.25, 0.25, 0], ["Fe", "8f", 0.156, 0.4754, 0.2479], ["P", "8f", 0.0867, 0.3399, 0.9905], ["P", "8f", 0.2019, 0.0214, 0.7425], ["O", "8f", 0.0249, 0.2088, 0.9581], ["O", "8f", 0.0832, 0.4549, 0.1187], ["O", "8f", 0.0948, 0.4881, 0.3878], ["O", "8f", 0.1513, 0.2008, 0.9934], ["O", "8f", 0.1577, 0.2116, 0.7136], ["O", "8f", 0.1574, 0.1644, 0.2744], ["O", "8f", 0.2436, 0.4433, 0.1467], ["O", "8f", 0.2463, 0.4805, 0.8647]], "relaxed_in": "r²SCAN+U (U = 2.5 eV on Fe)", "starting_structure": "a measured one from the Crystallography Open Database"}, "ground_state": {"method": "r²SCAN+U", "program": "dft", "energy_above_hull_meV_per_atom": 0}, "notes_on_the_results": {"notes": ["By their coarse meshes of k-points, the list's energies can be several meV off.", "Spins are opposed in all of the Fe1–Fe2 pairs at 3.56 Å and in half at 3.65 Å.", "This is the lowest state found from 24 collinear starts. The list's distances and energies, per Fe, are from rougher runs with fewer k-points, on the structure relaxed from parallel spins. With the two compared states relaxed and with the full k-points, this state lies 31 meV per Fe below parallel spins. The list leaves out further states, from −29 up.", "By our own fit to the orders' energies, the couplings compete. So a non-collinear order, which this search leaves out, may be lower."]}}